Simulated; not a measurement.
{"formula": "Cs4Y3NpSe8", "space_group": "R-3m", "property": "band gap", "method": {"name": "HSE06, without phonons or spin–orbit coupling", "program": "dft", "known_error": "We have no test on such magnets, and in our tests on four magnetic dioxides of actinides HSE06 missed the measured gap by 0.3 eV on average."}, "notes": ["Whether the gap is direct is left open, since the calculated cell is nearly 4 copies of a smaller one, whose bands it folds together.", "Spin–orbit coupling, which is left out, splits a partly filled f shell, and may change this gap markedly.", "The remaining notes are on the crystal's structure and ground state.", "A partly filled 5f shell has several states in r²SCAN, and a calculation can end in one that is up to 0.1 eV per atom above the lowest, with another gap and another ranking of the magnetic orders.", "The ground state's moments on neptunium are the spins alone, without the orbital moments that spin–orbit coupling brings. The real moments on neptunium, and their order, may be quite different, or they may vanish.", "r²SCAN puts the filled 5f levels of neptunium too high and the empty ones too low, so the real gap may be much wider than r²SCAN's.", "r²SCAN+rVV10 can choose the wrong magnetic order, or give one to a crystal that really has none."], "caution": "The crystal's structure or ground state is in some doubt; see the notes after the results.", "values": {"band_gap_eV": 1.75, "gap_type": null, "least_direct_gap_eV": null, "band_gap_with_spin_orbit_eV": null}, "structure": {"cell": {"a": 8.494, "c": 24.954}, "sites": [["Cs", "3a", 0, 0, 0], ["Cs", "9e", 0.5, 0, 0], ["Y", "9d", 0.5, 0, 0.5], ["Np", "3b", 0, 0, 0.5], ["Se", "6c", 0, 0, 0.2288], ["Se", "18h", 0.1637, 0.8363, 0.1039]], "relaxed_in": "r²SCAN+rVV10", "starting_structure": "a calculated one from the Alexandria database"}, "ground_state": {"method": "r²SCAN+rVV10", "program": "dft", "energy_above_hull_meV_per_atom": 3, "band_gap_eV": 0.87, "band_gap_with_spin_orbit_eV": 0.57, "magnetic_order": "ferromagnetic", "kind_of_order_is_decided_in_this_method": false}, "notes_on_the_results": {"notes": ["HSE06 with spin–orbit coupling isn't set up here for magnets. The change that the coupling makes in r²SCAN+rVV10 would leave a gap of 1.46 eV, but what it does to this partly filled shell there needn't hold in HSE06.", "The remaining notes are on the crystal's structure and ground state.", "The magnetic order is undecided, since the lowest states are too close to rank with confidence.", "The gap depends on the order: in r²SCAN+rVV10 and on the same k-points, another state, with opposed spins and no net moment, has a gap that is 0.09 eV wider."]}, "run_times": {"this_property": ["HSE06 single point with band energies (16 atoms, 16 k-points, bands at 3 k-points, spin-polarised): 34 min on 16 vCPUs (Intel Xeon).", "HSE06 single point with band energies (16 atoms, 16 k-points, bands at 3 k-points, spin-polarised): 7.3 min on 32 vCPUs (Intel Xeon).", "PBEsol+U single point, 2 runs (16 atoms, 6 k-points, spin-polarised): 28 s to 1.9 min each on 4 vCPUs (Intel Xeon).", "PBEsol+U search for the lowest filling of the orbitals (16 atoms, 6 k-points, spin-polarised, light settings): 67 s on 4 vCPUs (Intel Xeon).", "Together these used 13 vCPU-hours."]}}